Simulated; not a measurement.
{"formula": "YPt2GaGe", "space_group": "P4/nmm", "property": "Bader charges", "method": {"name": "r²SCAN, with Bader's analysis of the density", "program": "our DFT code", "known_error": "In our tests on over 100 crystals, our DFT code's and VASP's mean charges of an element differed by 0.01 e in the median, and by about 0.3 e at most, in perchlorates, where our DFT code's match a calculation with all the electrons."}, "notes": ["Sites are numbered by element in the order of the structure's list, and are given only where an element's atoms differ by 0.05 e or more.", "A Bader charge is not an oxidation state: in a salt it's usually smaller, and in an alloy it also counts how the atoms share the space.", "Our own script averages the atoms' charges, and gives any maximum of the density on a bond between two like atoms of a non-metal or metalloid to those atoms.", "Electrons between the atoms, as in an electride, count as an atom's unless the density has a maximum there.", "The values leave out spin–orbit coupling."], "structure": {"origin_choice": 2, "cell": {"a": 4.191, "c": 10.442}, "sites": [["Y", "2c", 0.25, 0.25, 0.2525], ["Pt", "2a", 0.75, 0.25, 0], ["Pt", "2c", 0.25, 0.25, 0.6315], ["Ga", "2c", 0.25, 0.25, 0.8653], ["Ge", "2b", 0.75, 0.25, 0.5]], "relaxed_in": "r²SCAN", "starting_structure": "a calculated one from the Open Quantum Materials Database"}, "values": {"mean_charges_e": {"Y": 1.84, "Pt": -1.29, "Ga": 0.42, "Ge": 0.33}, "charges_of_unlike_sites_e": {"Pt1": -1.03, "Pt2": -1.55}, "mean_basin_volumes_Å3": {"Y": 15.7, "Pt": 23.6, "Ga": 13.8, "Ge": 15.1}}, "ground_state": {"method": "r²SCAN", "program": "our DFT code", "energy_above_hull_meV_per_atom": 57, "magnetic_order": "none"}, "run_times": {"this_property": ["Our DFT code, r²SCAN single point with Bader charges (10 atoms, 486 k-points): 51 s on 4 vCPUs (Intel Xeon)."]}}